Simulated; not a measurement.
{"formula": "C4H2P2OCl4", "space_group": "P-42_1m", "property": "effective masses", "method": {"name": "r²SCAN+rVV10 without spin–orbit coupling or phonons, as the bare bands' conductivity masses, averaged over each edge's carriers at 300 K", "program": "The DFT code and BoltzTraP2 26.3.1"}, "notes": ["A carrier's mass is the harmonic mean over directions.", "The distance to the next band is the least at one k-point, among the states within 0.1 eV of the edge.", "Values are capped at 50 mₑ. A heavier mass is only rough, and the interpolation's noise can make it far too light.", "The remaining notes are on the crystal's structure and ground state.", "In a crystal of molecules, the gap in r²SCAN+rVV10 was typically 35 to 45% narrower than by G₀W₀ in our tests."], "values": {"electron_mass_mₑ": 6.6, "electron_masses_by_direction_mₑ": {"in the ab plane": 4.6, "along c": "over 50"}, "electron_density_of_states_mass_mₑ": 8.8, "effective_density_of_conduction_states_at_300_K_per_cm3": 6.6e+20, "conduction_bottom_at": "M", "distance_to_the_next_conduction_band_eV": 0.0, "hole_mass_mₑ": 15, "hole_masses_by_direction_mₑ": {"in the ab plane": 11, "along c": "over 50"}, "hole_density_of_states_mass_mₑ": 18, "effective_density_of_valence_states_at_300_K_per_cm3": 1.9e+21, "valence_top_at": "Γ", "distance_to_the_next_valence_band_eV": 0.0}, "structure": {"cell": {"a": 8.995, "c": 6.091}, "sites": [["C", "4e", 0.0557, 0.5557, 0.2622], ["C", "4e", 0.0859, 0.5859, 0.0464], ["H", "4e", 0.1073, 0.6073, 0.4026], ["P", "4e", 0.2185, 0.7185, 0.9451], ["O", "2c", 0, 0.5, 0.9125], ["Cl", "8f", 0.0828, 0.8318, 0.7269]], "relaxed_in": "r²SCAN+rVV10", "starting_structure": "a measured one from the Crystallography Open Database"}, "ground_state": {"method": "r²SCAN+rVV10", "program": "dft", "energy_above_hull_meV_per_atom": 291, "magnetic_order": "none"}, "notes_on_the_results": {"notes": ["Electrons, whose edge lies at M: 4.60 mₑ in the ab plane and 54 along c, with a harmonic mean of 6.62. Their density-of-states mass, with all bands and valleys, is 8.80 mₑ. Two bands meet at the edge, to within 5 meV.", "Holes, whose edge lies at Γ: 10.7 mₑ in the ab plane and 110 along c, with a harmonic mean of 15.3. Their density-of-states mass, with all bands and valleys, is 17.9 mₑ. At the edge's own wavevector, the next band lies 0.11 eV lower. Among the states within 0.1 eV of the edge, that vertical distance falls to zero."], "on_the_method": {"known_error": "We have no test on crystals of molecules or on bands as narrow as its electrons' and holes', whose masses depend strongly on the functional, and whose real carriers often hop as small polarons."}}, "run_times": {"this_property": ["r²SCAN+rVV10 single point with band energies, 5 runs (26 atoms, 24 k-points): from 10 s (bands at 24 k-points) to 61 s (bands at 320 k-points) on 16 vCPUs (Intel Xeon), summing to 3.1 min.", "BoltzTraP2, band interpolation and Boltzmann transport (26 atoms, 9 bands, 291 irreducible k-points): 5 s on 4 vCPUs (AMD EPYC).", "Together these used 49 vCPU-minutes."]}}